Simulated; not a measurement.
{"material": "amorphous Mg₇₀Zn₂₇Ag₃", "nominal_atomic_percent": {"Ag": 3.0, "Mg": 70.0, "Zn": 27.0}, "how_its_cells_were_made": "The learned potential PET-MAD-S 1.6 cooled 6 melts of about 100 atoms (starting temperature 1100 to 1200 K) at 12 to 13 K/ps, with its pressure corrected to DFT's, to 45% of their starting temperature, and then to 300 K in a few ps. VASP, in r²SCAN at one k-point, without spin, then relaxed each glass's atoms and volume at 0 K. So fast a quench leaves more disorder than a real glass has, and the composition may really crystallise or unmix.", "cell": "Number 6 of 6. One cell's values scatter about the glass's.", "atoms_in_the_cell": {"Ag": 4, "Mg": 71, "Zn": 27}, "structure": {"method": "A learned potential's quench, relaxed in r²SCAN by VASP.", "cubic_cell_side_angstrom": 12.647, "positions_angstrom": {"Ag": [[6.05, 6.57, 3.69], [11.57, 2.78, 8.27], [9.41, 12.36, 10.84], [0.82, 1.0, 9.62]], "Mg": [[8.09, 5.67, 5.27], [1.64, 3.37, 7.78], [8.85, 11.47, 4.18], [7.89, 3.82, 11.31], [11.81, 10.92, 5.86], [0.35, 4.48, 10.24], [11.75, 1.91, 1.65], [6.39, 8.81, 2.01], [11.78, 6.78, 2.29], [2.89, 8.77, 11.07], [5.33, 5.04, 10.47], [7.0, 12.12, 9.25], [9.94, 5.81, 12.53], [7.68, 8.73, 4.78], [9.44, 1.71, 3.38], [3.04, 6.07, 6.9], [12.55, 4.34, 0.43], [9.08, 10.2, 7.06], [6.17, 11.07, 6.32], [3.56, 0.28, 8.58], [3.62, 7.69, 1.53], [6.69, 9.08, 8.84], [4.96, 0.37, 11.64], [1.38, 8.91, 5.96], [2.3, 2.92, 1.47], [4.53, 8.88, 4.76], [7.18, 4.49, 8.06], [8.43, 2.71, 5.84], [1.26, 9.87, 0.84], [11.21, 7.29, 10.15], [0.62, 6.18, 4.8], [3.03, 5.33, 12.29], [6.93, 0.7, 1.67], [5.63, 8.17, 11.6], [4.48, 1.81, 3.51], [11.44, 9.88, 2.93], [8.81, 6.86, 2.6], [10.96, 2.11, 11.12], [3.81, 9.62, 7.86], [1.37, 7.64, 8.93], [12.14, 5.85, 7.5], [3.11, 11.7, 5.51], [7.94, 6.72, 10.4], [7.37, 10.82, 12.15], [11.93, 3.1, 5.52], [5.91, 7.08, 6.8], [6.58, 5.91, 0.63], [5.9, 1.54, 7.01], [1.0, 10.81, 8.55], [10.75, 7.94, 5.23], [9.63, 9.79, 10.0], [10.92, 12.47, 8.53], [4.43, 10.49, 0.42], [12.01, 11.86, 11.49], [10.85, 9.11, 0.1], [2.36, 3.88, 4.63], [0.69, 0.7, 6.83], [10.03, 4.68, 9.56], [5.5, 11.43, 3.34], [5.33, 4.19, 5.4], [3.02, 2.66, 10.7], [5.4, 3.02, 0.22], [1.3, 1.24, 3.87], [9.91, 12.17, 1.09], [2.89, 0.03, 1.53], [7.28, 3.78, 2.83], [2.29, 11.8, 11.19], [4.41, 4.77, 2.44], [9.11, 7.23, 7.73], [0.65, 7.11, 12.34], [8.73, 1.97, 8.89]], "Zn": [[8.9, 9.71, 2.01], [4.38, 3.6, 8.05], [11.5, 12.59, 3.68], [1.75, 5.73, 2.14], [0.02, 4.01, 3.14], [2.83, 5.27, 9.5], [8.21, 0.14, 6.74], [4.39, 7.27, 9.13], [1.05, 11.1, 3.75], [10.17, 4.26, 2.16], [11.6, 8.88, 7.82], [7.53, 1.22, 11.69], [0.21, 9.39, 10.84], [3.3, 1.82, 6.15], [6.92, 0.9, 4.45], [10.53, 0.74, 5.9], [10.66, 5.28, 4.47], [3.3, 6.52, 4.22], [5.9, 2.32, 9.84], [0.11, 12.17, 1.51], [0.96, 1.44, 12.29], [1.36, 8.3, 3.21], [8.28, 8.18, 0.02], [3.17, 10.18, 2.84], [9.9, 4.57, 6.9], [4.84, 10.62, 10.31], [9.02, 2.4, 0.76]]}}, "density": {"method": "The volume that VASP's r²SCAN gave after the learned potential's quench.", "known_error": "Against 31 measured amorphous metals it was 3% high on average, and its root-mean-square error in a change was 9%.", "g_per_cm3": 3.22}, "resistivity": {"method": "Calculated by the Kubo–Greenwood formula, in r²SCAN without spin, by our plane-wave PAW DFT code, at 500 eV on a shifted 3×3×3 mesh. The formula's delta function is broadened to a half-width of 0.1 eV at 1/e of its height. The conductivity is averaged over the axes. The structure is VASP's relaxed one, with no thermal motion, so the temperature enters only by the Fermi function. Spin–orbit coupling, localisation beyond the cell, and a real sample's impurities, voids and surfaces are left out.", "known_error": "It narrowly missed our bar on 93 measured amorphous metals with under 40% of Mn, Fe and Co. It was about 10% low on average, and the root-mean-square error of the logarithm was 26% (32% among films), against 53% for one constant. By a split made afterwards, the 71 that are based on transition metals give 21% against 28%, with 83% of clearly different pairs in the right order, where our bar is 85%. All ten that measure over 300 µΩ cm came out at 0.4 to 0.7 of that. Only one of the 93 held nitrogen, and none was a boride or phosphide of an early transition metal.", "cautions": ["Some of these results are doubtful; see the notes after them."], "at_300_k_microohm_cm": 48.1, "at_other_broadenings_microohm_cm": {"0.05 eV": 51.1, "0.2 eV": 51.9, "0.4 eV": 56.5}, "notes_on_the_results": {"cautions": ["In this cell, the program found no broadening at which the conductivity is level at 300 K.", "Among the 16 checked alloys that were calculated at under 100 µΩ cm, one constant did nearly as well as this method (27% against 24%), and so good a conductor can need a larger cell."]}}, "density_of_states": {"method": "Our sums over the same levels, in r²SCAN without spin, by our plane-wave PAW DFT code, each broadened by exp(−x²/s²) with s = 0.15 eV, and counting both spins.", "known_error": "It wasn't checked against measurements. A measured Sommerfeld coefficient is larger than the bare one, by the electrons' coupling to vibrations and spins.", "at_the_fermi_level_per_ev_and_atom": 0.35}, "run_times": ["r²SCAN ground state and Kubo–Greenwood sums in our DFT code (102 atoms): 193 s on 16 vCPUs (AMD EPYC)."]}